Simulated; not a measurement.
{"formula": "Cu2HgSiTe2Se2", "space_group": "C2", "property": "orbital make-up of the electronic states", "method": {"name": "r²SCAN+rVV10, with Löwdin's projections of the states", "program": "our DFT code", "known_error": "In our tests on 61 crystals, our DFT code and VASP agreed within 0.05 eV on a centre and 1 point on a share nine times in ten, but another choice of orbitals often changes a share by 10 to 60% of itself, and typically moves a centre by 0.1 eV, or by 0.3 for an early metal's d and 0.7 for a metal's p."}, "notes": ["Our DFT code projects the states on free atoms' orbitals, made orthogonal by Löwdin's method, and our own script averages over energy, so counts and shares are approximate.", "A shell's centre is the mean energy of the middle 80% of its filled states, over all its element's atoms, and its marks are the means around their 10% and 90% points. Its count includes its share of the bonds, so a formally empty shell has one too.", "Energies are from the valence-band top, and states are counted down to −12 eV, or −17 for Hg 5d, Si 3p, Te 5s, Te 5p and Se 4p. A shell may have gaps between its marks, so its centre is a mean and needn't be a level. Weight in a distant band can pull a mark far out, and the centre too.", "The shares of the highest filled and the lowest empty state are means over any states that are degenerate with them. Those within 0.3 eV can differ, since a flatter band nearby can outweigh that state.", "These states are calculated without spin–orbit coupling, which would split Hg 5d, Se 4p and Te 5p, and could mix or swap the make-up of the band edges.", "The remaining notes are on the crystal's structure and ground state.", "The ground state's two gaps alone don't show whether spin–orbit coupling has inverted the bands.", "r²SCAN+rVV10 puts Cu's and Ag's filled d levels too high, so such a compound's gap is typically 0.6 to 1.1 eV too narrow, and can close."], "caution": "Some of these results are doubtful; see the notes after them.", "structure": {"cell": {"a": 12.661, "b": 5.932, "c": 5.909, "beta": 116.7}, "sites": [["Cu", "4c", 0.2499, 0, 0.2774], ["Hg", "2a", 0, 0.507, 0], ["Si", "2b", 0, 0.0332, 0.5], ["Te", "4c", 0.1391, 0.7859, 0.8607], ["Se", "4c", 0.1297, 0.2366, 0.4011]], "relaxed_in": "r²SCAN+rVV10", "starting_structure": "a calculated one from the Open Quantum Materials Database"}, "values": {"filled_shells": {"Cu 3d": {"electrons_per_atom": 9.8, "centre_eV": -2.23, "lower_mark_eV": -3.7, "upper_mark_eV": -1.1}, "Hg 5d": {"electrons_per_atom": 10.0, "centre_eV": -7.45, "lower_mark_eV": -7.8, "upper_mark_eV": -6.5}, "Si 3p": {"electrons_per_atom": 2.4, "centre_eV": null, "lower_mark_eV": null, "upper_mark_eV": -2.1}, "Te 5s": {"electrons_per_atom": 1.8, "centre_eV": -11.89, "lower_mark_eV": -12.5, "upper_mark_eV": -6.5}, "Te 5p": {"electrons_per_atom": 4.5, "centre_eV": -3.37, "lower_mark_eV": -6.4, "upper_mark_eV": -0.8}, "Se 4p": {"electrons_per_atom": 4.7, "centre_eV": -3.96, "lower_mark_eV": -6.8, "upper_mark_eV": -1.1}}, "shares_within_0.3_eV_of_the_valence_band_top_percent": {"Cu 3d": 35, "Te 5p": 32, "Se 4p": 26, "Hg 5d": 1, "Si 3p": 1, "Te 5s": 1, "the rest": 4}, "shares_within_0.3_eV_of_the_conduction_band_bottom_percent": {"Te 5p": 18, "Se 4p": 12, "Te 5s": 6, "Cu 3d": 5, "Si 3p": 5, "the rest": 53}, "shares_of_the_highest_filled_state_percent": {"Cu 3d": 34, "Te 5p": 32, "Se 4p": 29, "Hg 5d": 1, "Te 5s": 1, "the rest": 3}, "shares_of_the_lowest_empty_state_percent": {"Te 5p": 13, "Te 5s": 11, "Se 4p": 10, "Cu 3d": 5, "the rest": 61}}, "ground_state": {"method": "r²SCAN+rVV10", "program": "our DFT code", "energy_above_hull_meV_per_atom": 31, "magnetic_order": "none"}, "notes_on_the_results": {"notes": ["Part of Si 3p lies far down, among the s bands, which pull its lower mark down to −13.4 eV, and can pull its centre too, which comes out at −6.04 eV, so neither is given as a value.", "The rest of the states lies in shells that aren't named, such as most elements' outer s, or in no orbital, as between the atoms. At the conduction-band bottom it is so large that the named shells are a poor description. Most metals' empty p shells aren't projected on, so their neighbours' counts and shares take in part of that weight."]}, "run_times": {"this_property": ["Our DFT code, r²SCAN+rVV10 single point with density of states (8 atoms, 6×6×6 k-mesh, 11×11×11 k-mesh for the density of states): 39 s on 16 vCPUs (AMD EPYC)."]}}